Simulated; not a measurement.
{"formula": "LiAc3Ti2O9", "space_group": "P-3m1", "property": "Bader charges", "method": {"name": "r²SCAN, with Bader's analysis of the density", "program": "our DFT code", "known_error": "In our tests on over 100 crystals, our DFT code's and VASP's mean charges of an element differed by 0.01 e in the median, and by about 0.3 e at most, in perchlorates, where our DFT code's match a calculation with all the electrons."}, "notes": ["A Bader charge is not an oxidation state: in a salt it's usually smaller, and in an alloy it also counts how the atoms share the space.", "Our own script averages the atoms' charges, and gives any maximum of the density on a bond between two like atoms of a non-metal or metalloid to those atoms.", "The values leave out spin–orbit coupling.", "The remaining notes are on the crystal's structure and ground state.", "In a wide-gap oxide of Ti, V, Nb, Ta, Mo or W, the gap in r²SCAN is typically 0 to 15% below the measured edge of absorption, by our tests."], "values": {"mean_charges_e": {"Li": 0.9, "Ac": 2.29, "Ti": 2.29, "O": -1.37}, "mean_basin_volumes_Å3": {"Li": 2.7, "Ac": 20.1, "Ti": 6.5, "O": 12.4}}, "structure": {"cell": {"a": 5.599, "c": 6.893}, "sites": [["Li", "1a", 0, 0, 0], ["Ac", "1b", 0, 0, 0.5], ["Ac", "2d", "1/3", "2/3", 0.159], ["Ti", "2d", "1/3", "2/3", 0.6773], ["O", "3f", 0.5, 0, 0.5], ["O", "6i", 0.1714, 0.8286, 0.8258]], "relaxed_in": "r²SCAN", "starting_structure": "a calculated one from the Alexandria database"}, "ground_state": {"method": "r²SCAN", "program": "our DFT code", "energy_above_hull_meV_per_atom": 0, "magnetic_order": "none"}, "run_times": {"this_property": ["Our DFT code, r²SCAN single point with Bader charges (15 atoms, 288 k-points): 41 s on 4 vCPUs (Intel Xeon)."]}}